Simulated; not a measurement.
{"formula": "AgScS2", "space_group": "R3m", "property": "refractive index and optical absorption", "method": {"name": "r²SCAN by independent particles, moved to HSE06's gap, without excitons, local fields, phonons or spin–orbit coupling", "program": "dft", "known_error": "In our tests on 54 crystals with direct gaps over 1.2 eV, it missed the refractive index measured below the gap by 3% on average, while Abbe numbers were about a quarter too high, and absorption near the edge was often only half the measured."}, "notes": ["The onsets share the error of HSE06's gap. In our tests on 80 compounds of Cu or Ag, HSE06 missed the measured gap by 0.35 eV on average, and was usually too narrow.", "The remaining notes are on the crystal's structure and ground state.", "r²SCAN puts Cu's and Ag's filled d levels too high, so such a compound's gap is typically 0.6 to 1.1 eV too narrow, and can close."], "caution": "Some of these results are doubtful; see the notes after them.", "structure": {"cell": {"a": 3.743, "c": 20.631}, "sites": [["Ag", "3a", 0, 0, 0], ["Sc", "3a", 0, 0, 0.1506], ["S", "3a", 0, 0, 0.4106], ["S", "3a", 0, 0, 0.8825]], "relaxed_in": "r²SCAN", "starting_structure": "a calculated one from the Materials Project"}, "values": {"refractive_index_at_long_wavelengths": 2.62, "electronic_permittivity": 6.87, "refractive_index_at_589_nm": 2.86, "refractive_index_at_589_nm_by_polarisation": {"across c": 2.82, "along c": 2.94}, "birefringence_at_long_wavelengths": 0.112, "birefringence_at_589_nm": 0.127, "abbe_number": null, "onset_of_direct_absorption_at_1_per_μm_eV": 3.16, "onset_above_band_gap_eV": 0.94, "onset_of_direct_absorption_at_10_per_μm_eV": 3.23, "direct_absorption_at_589_nm_per_μm": 0, "efficiency_of_an_ideal_solar_cell_0.5_μm_thick_by_direct_absorption_percent": 2.1}, "ground_state": {"method": "r²SCAN", "program": "dft", "energy_above_hull_meV_per_atom": 0, "magnetic_order": "none"}, "notes_on_the_results": {"notes": ["Every transition is moved up by 0.75 eV, which makes the least direct gap 3.03 eV, as in HSE06. The band gap in HSE06 is 2.22 eV, and without phonons nothing is absorbed between the two.", "The transition across r²SCAN's least direct gap, at Γ, is weak: its Kane energy 2|p|²/m is 0.10 eV, as a mean over polarisations (0.14 across c and 0.00 along c). That is summed over the 2 transitions within about 0.03 eV of the lowest. The first transition at that point whose mean Kane energy is 1 eV or more lies 0.15 eV higher.", "Up to 10 eV, the mean ε₂, smoothed by 0.1 eV, has peaks of 13 at 3.6 eV and 9.6 at 6.1 eV.", "The mean index rises by 0.2396 from 656 to 486 nm, for an Abbe number of 7.8, which doesn't count, since with phonons the crystal would absorb some of that light across its indirect gap.", "Sunlight (AM1.5G) offers 10.3 mA/cm² above the band gap of 2.22 eV, of which a film 500 nm thick on a mirror, with no reflection at its front, absorbs 1.2 by direct transitions. With only the radiative loss of a perfect absorber with that gap, a film's efficiency would be 2.1%. With so indirect a gap a real film also absorbs with a phonon's help, as silicon does, and could be far more efficient."]}, "run_times": {"this_property": ["HSE06 single point with band energies (4 atoms, 108 k-points, bands at 3 k-points): 7 s on 16 vCPUs (AMD EPYC).", "r²SCAN single point with independent-particle optics (4 atoms, 242 k-points, 121-point k-mesh for the optics, 43 bands, k·p interpolation between the k-points): 20 s on 4 vCPUs (AMD EPYC).", "r²SCAN single point with independent-particle optics (4 atoms, 242 k-points, 1 k-point for the optics, 13 empty bands): 8 s on 4 vCPUs (AMD EPYC).", "Together these used 3.7 vCPU-minutes."]}}